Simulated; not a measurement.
{"formula": "HgZnTe2", "space_group": "Pmn2_1", "property": "infrared spectrum", "method": {"name": "r²SCAN+rVV10, from the harmonic vibrations at Γ and the Born charges, with the response to a field in r²SCAN", "program": "dft", "known_error": "In our tests of r²SCAN on 200 measured infrared and Raman lines of 41 crystals, half of the frequencies were within 1.6% and nine in ten within 7%, soft ones worst, but no intensity was compared with a measurement."}, "notes": ["By symmetry, the optical modes are 4A2, seen in Raman spectra alone; and 7A1 + 3B1 + 7B2, seen in both Raman and infrared spectra.", "Only a few kinds of bond are examined in naming a mode's motion, so it may also stretch others.", "The lines are at their harmonic, transverse frequencies. Stability away from Γ wasn't calculated. Intensities are areas, averaged over directions and for a mole of the formula as it's written. A relative one has the largest as 100, and is null where symmetry forbids the line. Brackets give the direction of the field that is absorbed. Only the main shares of the kinetic energy are given.", "The remaining notes are on the crystal's structure and ground state.", "The ground state's two gaps alone don't show whether spin–orbit coupling has inverted the bands.", "With spin–orbit coupling a gap in r²SCAN+rVV10 is usually too narrow, unless the bands are inverted, so it needn't be nearer the real one than the gap without."], "caution": "Some of these results are doubtful; see the notes after them.", "values": {"infrared_active_lines": 17, "strongest_line_cm-1": 172, "its_intensity_km_per_mol": 108, "total_intensity_km_per_mol": 587, "highest_polar_longitudinal_frequency_cm-1": 193, "lines": [{"frequency_cm-1": 17, "symmetry": "A2", "relative_intensity": null, "raman_active": true, "kinetic_energy": "Hg 76%, Te 24%"}, {"frequency_cm-1": 23, "symmetry": "A1 (∥ c)", "relative_intensity": 1, "raman_active": true, "kinetic_energy": "Hg 70%, Te 24%"}, {"frequency_cm-1": 32, "symmetry": "B1 (∥ a)", "relative_intensity": 4, "raman_active": true, "kinetic_energy": "Te 45%, Hg 32%, Zn 23%"}, {"frequency_cm-1": 44, "symmetry": "B2 (∥ b)", "relative_intensity": 2, "raman_active": true, "kinetic_energy": "Hg 58%, Te 29%"}, {"frequency_cm-1": 48, "symmetry": "A2", "relative_intensity": null, "raman_active": true, "kinetic_energy": "Te 56%, Zn 44%"}, {"frequency_cm-1": 53, "symmetry": "A1 (∥ c)", "relative_intensity": 5, "raman_active": true, "kinetic_energy": "Te 42%, Zn 32%, Hg 26%"}, {"frequency_cm-1": 85, "symmetry": "B2 (∥ b)", "relative_intensity": 17, "raman_active": true, "kinetic_energy": "Hg 60%, Te 30%"}, {"frequency_cm-1": 97, "symmetry": "A1 (∥ c)", "relative_intensity": 4, "raman_active": true, "kinetic_energy": "Te 53%, Zn 25%, Hg 22%"}, {"frequency_cm-1": 119, "symmetry": "B1 (∥ a)", "relative_intensity": 83, "raman_active": true, "kinetic_energy": "Te 70%, Hg 29%"}, {"frequency_cm-1": 126, "symmetry": "B2 (∥ b)", "relative_intensity": 26, "raman_active": true, "kinetic_energy": "Te 81%"}, {"frequency_cm-1": 130, "symmetry": "A2", "relative_intensity": null, "raman_active": true, "kinetic_energy": "Te 75%, Hg 24%"}, {"frequency_cm-1": 130, "symmetry": "B2 (∥ b)", "relative_intensity": 25, "raman_active": true, "kinetic_energy": "Te 54%, Hg 31%, Zn 15%"}, {"frequency_cm-1": 131, "symmetry": "A1 (∥ c)", "relative_intensity": 0, "raman_active": true, "kinetic_energy": "Te 77%, Hg 22%"}, {"frequency_cm-1": 132, "symmetry": "A1 (∥ c)", "relative_intensity": 89, "raman_active": true, "kinetic_energy": "Te 71%, Hg 21%"}, {"frequency_cm-1": 138, "symmetry": "B2 (∥ b)", "relative_intensity": 8, "raman_active": true, "kinetic_energy": "Te 98%"}, {"frequency_cm-1": 168, "symmetry": "A2", "relative_intensity": null, "raman_active": true, "kinetic_energy": "Zn 55%, Te 45%", "motion": "stretches Zn–Te"}, {"frequency_cm-1": 171, "symmetry": "B1 (∥ a)", "relative_intensity": 94, "raman_active": true, "kinetic_energy": "Zn 64%, Te 36%", "motion": "stretches Zn–Te"}, {"frequency_cm-1": 172, "symmetry": "B2 (∥ b)", "relative_intensity": 100, "raman_active": true, "kinetic_energy": "Zn 72%, Te 27%", "motion": "stretches Zn–Te"}, {"frequency_cm-1": 174, "symmetry": "A1 (∥ c)", "relative_intensity": 7, "raman_active": true, "kinetic_energy": "Zn 55%, Te 45%", "motion": "stretches Zn–Te"}, {"frequency_cm-1": 181, "symmetry": "B2 (∥ b)", "relative_intensity": 10, "raman_active": true, "kinetic_energy": "Zn 68%, Te 32%", "motion": "stretches Zn–Te"}, {"frequency_cm-1": 182, "symmetry": "A1 (∥ c)", "relative_intensity": 72, "raman_active": true, "kinetic_energy": "Zn 61%, Te 39%", "motion": "stretches Zn–Te"}]}, "structure": {"cell": {"a": 4.439, "b": 8.916, "c": 6.302}, "sites": [["Hg", "2a", 0, 0.1388, 0], ["Zn", "2a", 0, 0.6185, -0.0003], ["Te", "2a", 0, 0.3907, 0.2679], ["Te", "2a", 0, 0.8652, 0.2264]], "relaxed_in": "r²SCAN+rVV10", "starting_structure": "a calculated one from the Alexandria database"}, "ground_state": {"method": "r²SCAN+rVV10", "program": "dft", "energy_above_hull_meV_per_atom": 8, "magnetic_order": "none"}, "notes_on_the_results": {"notes": ["The second strongest line, at 171 cm⁻¹, is 94% as strong as the strongest, so a small error could make them change places.", "The Born charges, as means over directions and each element's atoms, are 2.74 for Hg, 2.13 for Zn and −2.44 for Te.", "The lowest vibration at Γ, at 17 cm⁻¹, is too near zero to tell whether the crystal would distort.", "Spin–orbit coupling may invert the bands, and these values, which leave it out, could then be far off.", "The remaining notes are on the crystal's structure and ground state.", "Another structure of this formula, one built by analogy in space group I-42d, lies 6 meV per atom below the crystal.", "In r²SCAN+rVV10, a gap as narrow as this crystal's is often half the real one, or less."]}, "run_times": {"this_property": ["r²SCAN+rVV10 finite-difference Γ-point phonons with their ground state (8 atoms, 144 k-points): 79 s on 16 vCPUs (AMD EPYC).", "r²SCAN DFPT permittivity and Born charges with their ground state (8 atoms, 144 k-points, further k-points of its own for the field's response): 94 s on 16 vCPUs (AMD EPYC).", "Together these used 46 vCPU-minutes."]}}